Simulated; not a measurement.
{"formula": "BaGa2Ge2O8", "space_group": "P2_1/c", "property": "point defect", "of": {"defect": "N on O's site", "site": ["O", "4e", 0.006, 0.0771, 0.3027]}, "method": {"name": "DD-RSH-CAM supercell at one k-point, with the atoms held where r²SCAN left them after a search in PBEsol, and corrected for its size, with a higher spin's energy counted from its closed shell's by a second code", "program": "VASP 6.6.1, with our DFT code for the band gap and the permittivities, our DFT code for the energy of a higher spin against its closed shell, and pydefect 0.10.1 for the correction", "known_error": "Four deep acceptors' levels were 0.4 to 1.2 eV deeper than measured. None of those checks against measurement had a state whose energy was counted from its closed shell's by a second code, as one is here."}, "notes": ["In our tests on nine oxides of Zn, Cd or main-group metals, DD-RSH-CAM's gap was always wider than the measured one, by 0.7 eV on average. So this gap may be too wide, and levels may lie nearer one edge or both than is given.", "The remaining notes are on the crystal's structure and ground state.", "The gap in r²SCAN is typically 20 to 30% too narrow, by our tests."], "caution": "Some of these results are doubtful; see the notes after them.", "structure": {"cell": {"a": 8.794, "b": 9.954, "c": 9.372, "beta": 90.32}, "sites": [["Ba", "4e", 0.2499, 0.0879, 0.1087], ["Ga", "4e", 0.0712, 0.6919, 0.0615], ["Ga", "4e", 0.4328, 0.0798, 0.7288], ["Ge", "4e", 0.0628, 0.0835, 0.7355], ["Ge", "4e", 0.4386, 0.6961, 0.065], ["O", "4e", 0.006, 0.0771, 0.3027], ["O", "4e", 0.0587, 0.6336, 0.6257], ["O", "4e", 0.0629, 0.1916, 0.5898], ["O", "4e", 0.2447, 0.0879, 0.8137], ["O", "4e", 0.2609, 0.6433, 0.0065], ["O", "4e", 0.4297, 0.1906, 0.5746], ["O", "4e", 0.4411, 0.6363, 0.624], ["O", "4e", 0.4928, 0.0896, 0.2992]], "relaxed_in": "r²SCAN", "starting_structure": "a measured one from the Crystallography Open Database"}, "values": {"host_band_gap_eV": 7.81, "stable_charges": null, "transition_levels": [{"charges": "+3/0", "above_valence_band_eV": null, "below_conduction_band_eV": null}, {"charges": "0/-1", "above_valence_band_eV": 5.26, "below_conduction_band_eV": 2.55}]}, "ground_state": {"method": "r²SCAN", "program": "our DFT code", "energy_above_hull_meV_per_atom": 0, "magnetic_order": "none"}, "notes_on_the_results": {"notes": ["Charges from +3 to −1 were calculated, in a supercell of 104 atoms whose images lie 12.8 Å apart. There, at one mean-value k-point, away from Γ, VASP relaxed 20 defect structures with PBEsol, and then, with r²SCAN, the best at each charge that the defect held. A relaxation stops, often at its first step in the second functional, once it is predicted to gain under 4 meV more in the first or 8 meV in the second, and that gain is counted. One that runs out of steps may have up to 50 meV left. The size correction (after Kumagai and Oba) uses a static permittivity of 7.1 to 7.3 by axis. Of three sites it is on the one that is lowest at a charge of −1, by 0.00 and 0.15 eV in PBEsol. Its other charges were started only there, and on another site its levels may differ. Of the eight sites that O has, only three were calculated.", "VASP then ran DD-RSH-CAM on five of the defect's structures and on the perfect cell, with the atoms held. Those are the states that were stable in r²SCAN or might become so, and the hybrid hasn't tested any other charge. The valence-band top is the perfect cell's highest level, moved by r²SCAN's step from its k-point to the true top, and the gap of 7.8 eV is DD-RSH-CAM's by our DFT code. DD-RSH-CAM's share of exact exchange falls from 100% at short range to 35% at long range, which is the inverse of the crystal's electronic permittivity, and is half way between at 0.4 Å.", "The study in r²SCAN has these doubts. The closed shell at a charge of +1 came out unstable beside a stable open one, from whose structure it wasn't started. So a lower form or spin of it may have been missed, and its energy and levels aren't settled. The hybrid ran only on its structures, so a level beside a charge of +1 isn't settled here either.", "As the Fermi level rises through the gap, the defect's charge seems to go from +3 to 0, then −1. (+3/0) isn't settled, and came out 2.93 eV above the valence-band top and 4.88 eV below the conduction-band bottom. It takes more than one electron at once (negative U), and there the charge +2 lies 0.26 eV higher and +1 lies 0.82 eV higher. (0/−1) lies 5.26 eV above the valence-band top and 2.55 eV below the conduction-band bottom.", "At a charge of −1, it has 1 Ge at 1.76 Å and 1 Ga at 1.82 Å, where O had 1 Ge at 1.75 Å and 1 Ga at 1.84 Å. At a charge of 0, with one unpaired electron and 88% of the atoms' spin on one N, it has 1 Ge at 1.84 Å and 1 Ga at 1.90 Å, where O had 1 Ge at 1.75 Å and 1 Ga at 1.84 Å. At a charge of +3, with two unpaired electrons and 86% of the atoms' spin on one N and one O, it has 1 O at 1.23 Å and 1 Ga at 1.99 Å, where O had 1 Ge at 1.75 Å and 1 Ga at 1.84 Å (of which 1 Ge is now 2.13 Å away), and lies 0.5 Å off the site, and one O atom has moved 2.2 Å towards the defect's site.", "Where a closed shell's last filled and first empty orbitals lay close in energy and were at least partly localised, our DFT code relaxed it in r²SCAN both without spin and as a triplet. For the charge of +3, where they lay 0.97 eV apart, the triplet was then relaxed in VASP too, and there it lies 0.16 eV lower than the closed shell, and so takes its place. Our DFT code then ran DD-RSH-CAM on both spins, each held at its own structure in r²SCAN. The higher spin's energy is VASP's for the closed shell plus our DFT code's difference, and its atoms' spins are our DFT code's, by Hirshfeld's partition. In DD-RSH-CAM the triplet at +3 is 0.46 eV lower than the closed shell, and takes its place. No state with opposed spins and no net moment was sought.", "At a charge of +3, DD-RSH-CAM leaves a force of 1.9 eV/Å, net of any in the perfect cell, on an atom, so that state might gain up to some tenths of an eV by relaxing.", "No charge more positive than +3 was calculated, though it may reach one, so a level may be missing. Each charge's spin was chosen at a k-point that splits degenerate levels, and in PBEsol unless another came close there or a triplet was run as above, so a higher one may be the true one. Only the nearest neighbours are listed, so longer bonds may be left out.", "The remaining notes are on the crystal's structure and ground state.", "An estimate puts this formula's other structure higher. It rests on a stored DFT result in our DFT code's r²SCAN+rVV10, shifted by a fit to the scale of our DFT code's r²SCAN. Only the shift depends on a structure that a learned potential relaxed."]}, "run_times": {"this_property": ["Our DFT code, r²SCAN DFPT permittivity and Born charges with their ground state (52 atoms, 16 k-points, further k-points of its own for the field's response): 69 s on 16 vCPUs (AMD EPYC).", "Our DFT code, RPA@r²SCAN dielectric matrix at one q-point with its ground state (52 atoms, 1 k-point, 3,422 empty bands, 100 eV screening cutoff): 4.3 min on 16 vCPUs (AMD EPYC).", "Our DFT code, DD-RSH-CAM single point (52 atoms, 8 k-points): 4.7 min on 32 vCPUs (AMD EPYC).", "Our DFT code, DD-RSH-CAM's screened stand-in single point with band energies (52 atoms, 8 k-points, bands at 1 k-point): 4.8 min on 32 vCPUs (AMD EPYC).", "Our DFT code, r²SCAN single point (52 atoms, 16 k-points): 18 s on 16 vCPUs (AMD EPYC).", "Our DFT code, HSE06 single point with band energies (52 atoms, 8 k-points, bands at 1 k-point): 3.6 min on 32 vCPUs (AMD EPYC).", "Our DFT code, r²SCAN single point with band energies (52 atoms, 24 k-points, bands at 4 k-points): 23 s on 16 vCPUs (AMD EPYC).", "Our DFT code, r²SCAN DFPT Γ-point phonons, permittivity and Born charges with their ground state (52 atoms, 16 k-points, further k-points of its own for the field's response): 4.8 min on 16 vCPUs (AMD EPYC).", "pydefect, finite-size charge corrections, 28 runs: 2 to 4 s each on 4 vCPUs, summing to 71 s.", "Our DFT code, r²SCAN relaxation of a supercell's atoms, to compare its spins, 2 runs (104 atoms, 1 k-point): 5.3 min (6 steps) and 14 min (spin-polarised, 8 steps) on 4 vCPUs (Intel Xeon).", "Our DFT code, DD-RSH-CAM single point of a supercell, to compare its spins, 2 runs (104 atoms, 1 k-point): 8.7 min and 16 min (spin-polarised) on 4 vCPUs (Intel Xeon).", "Its runs, timed or not, include those on the perfect crystal, and the semilocal search for the defect's structures."]}}